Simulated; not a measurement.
{"material": "amorphous Si₀.₆Dy₀.₄O₁.₅₄N₀.₁₇ on GaN", "family": "amorphous insulators on GaN and silicon carbide", "design": {"channel": "GaN", "host": "Si", "guest": "Dy", "share": 0.4, "nitrogen": 0.1}, "what": "one cell of amorphous Si₀.₆Dy₀.₄O₁.₅₄N₀.₁₇", "formula": "Dy16N6O63Si24", "method": "Quenched from the melt with the learned potential PET-MAD, which also gave the vibrations, and relaxed with its cell in r²SCAN (our DFT code). The gap with vibrations is from one snapshot, so its difference from the gap at rest is noisy. A gap is at Γ. It passes over one filled level for every 20 anions, and up to as many empty ones that are spread over fewer than ten atoms. The optical permittivity is from r²SCAN in VASP.", "check_against_measurements": {"summary": "Barriers for holes were compared with 18 photoemission values from three groups, mostly of simple oxides on GaN. A change of insulator within one group's values was 0.63 eV off, against 1.03 eV for predicting no change, but among the metal oxides alone it was hardly better than predicting no change. Barriers for electrons failed the same check (1.6 eV off, no better than no change), and oxynitrides, the interface's own dipole and the other properties are unchecked.", "properties": {"barrier for holes": {"bar": "missed, with an error in a change of 0.63 eV, where 0.5 was allowed and predicting no change gives 1.03", "least_change_taken_as_resolved": "0.65 eV"}}, "failed": {"barrier for electrons": "an error in a change of 1.63 eV, against a bar of 0.50 and 1.60 for predicting no change"}}, "known_limit": "Against 12 measured cases on GaN and SiC, ten of this method's conduction edges were within about 0.8 eV, as often high as low. MgO's was about 3 eV too low, and that of an oxide of Al and Ti 1.5 eV too high. So a change in the barrier for electrons between insulators was no better than predicting none. Where our DFT code holds a lanthanide's 4f shell in the core, it uses pslibrary's PAW files with an added f projector. That projector was set by agreement with VASP, so a repeat in VASP isn't wholly independent.", "caveats": ["The learned potential treated Dy as Y. DFT has Dy with its 4f shell in the core, so the edges leave out any 4f levels.", "By our own rule, a cell is partly crystallised if its cations' strongest Bragg peak is over half a perfect crystal's. Glassy ones have 0.15 to 0.4 of it, and some lie between.", "The hybrid's gaps of these glasses can miss those of real films by about 2 eV either way. Silica's is 9.9 eV against a measured 8.9 (Afanas'ev and Stesmans, 2000), and MgO's barriers on GaN are 2.3 eV for holes and 0.1 for electrons, against a measured 1.2 and 2.8 (Supardan and colleagues, 2019)."], "quench_ps": 13.8, "partly_crystallised": false, "density_g_cm3": 4.961, "optical_permittivity_zz": 3.005, "gap_ev": {"r2scan": 3.904, "hse06": 4.857, "dielectric_dependent_pbe0": 6.329, "dielectric_dependent_pbe0_with_vibrations": 6.232}, "cations": {"Dy": {"anions_around": 6.625, "median_bond_angstrom": 2.307}, "Si": {"anions_around": 4.0, "median_bond_angstrom": 1.636}}, "largest_force_left_ev_angstrom": 0.043, "structure_from_learned_potential": {"lattice_angstrom": [[11.375, 0.0, 0.0], [0.0, 11.375, 0.0], [0.0, 0.0, 11.375]], "sites_fractional": [["Dy", 0.658, 0.5606, 0.3712], ["O", 0.3564, 0.7293, 0.5381], ["Si", 0.2689, 0.4476, 0.4157], ["O", 0.2607, 0.5496, 0.3188], ["O", 0.485, 0.4793, 0.0219], ["O", 0.4458, 0.796, 0.3296], ["O", 0.9688, 0.0265, 0.1204], ["O", 0.0543, 0.5964, 0.5767], ["O", 0.8133, 0.5896, 0.9225], ["Dy", 0.6549, 0.7784, 0.6176], ["O", 0.4255, 0.0349, 0.6811], ["O", 0.6582, 0.6943, 0.7994], ["O", 0.3741, 0.867, 0.089], ["O", 0.1358, 0.0095, 0.2558], ["Dy", 0.9453, 0.4102, 0.2627], ["Si", 0.4163, 0.6083, 0.5785], ["O", 0.1735, 0.4317, 0.686], ["O", 0.855, 0.2693, 0.0355], ["Si", 0.7327, 0.5654, 0.8059], ["Si", 0.8823, 0.2315, 0.8973], ["Si", 0.669, 0.0118, 0.2483], ["O", 0.7169, 0.9848, 0.7029], ["O", 0.6483, 0.4508, 0.8125], ["O", 0.6034, 0.1911, 0.3542], ["O", 0.0046, 0.2145, 0.2804], ["O", 0.8129, 0.2278, 0.4657], ["O", 0.6185, 0.2818, 0.073], ["Dy", 0.0749, 0.8117, 0.8681], ["O", 0.0015, 0.155, 0.8853], ["Si", 0.2228, 0.257, 0.0037], ["O", 0.8631, 0.3292, 0.8032], ["O", 0.2758, 0.7668, 0.8889], ["N", 0.5566, 0.1089, 0.8604], ["O", 0.1333, 0.4178, 0.4525], ["Si", 0.8626, 0.9427, 0.691], ["Si", 0.2922, 0.8811, 0.9746], ["Si", 0.3135, 0.4497, 0.6853], ["O", 0.5151, 0.4432, 0.257], ["O", 0.3768, 0.3813, 0.7894], ["O", 0.5311, 0.8917, 0.5258], ["O", 0.2206, 0.1868, 0.8802], ["Si", 0.271, 0.6361, 0.207], ["O", 0.6637, 0.8564, 0.9841], ["Dy", 0.9145, 0.6826, 0.49], ["Si", 0.7437, 0.234, 0.1221], ["O", 0.727, 0.8701, 0.2151], ["O", 0.3152, 0.3294, 0.3503], ["O", 0.5267, 0.8697, 0.7937], ["N", 0.061, 0.6122, 0.9122], ["Si", 0.786, 0.8539, 0.351], ["Dy", 0.5457, 0.7982, 0.1492], ["O", 0.93, 0.7698, 0.0318], ["Si", 0.075, 0.4587, 0.5834], ["Si", 0.7122, 0.2798, 0.3828], ["Dy", 0.253, 0.0455, 0.6065], ["O", 0.5313, 0.9904, 0.2266], ["O", 0.2073, 0.7575, 0.2347], ["Si", 0.3047, 0.1928, 0.3997], ["Si", 0.59, 0.784, 0.8894], ["O", 0.8524, 0.5342, 0.3737], ["Dy", 0.9975, 0.1823, 0.5096], ["N", 0.7394, 0.0924, 0.1505], ["O", 0.3951, 0.1714, 0.5071], ["Si", 0.4643, 0.0043, 0.8139], ["Si", 0.1031, 0.515, 0.0187], ["N", 0.9789, 0.5259, 0.106], ["N", 0.9283, 0.8263, 0.3538], ["O", 0.905, 0.9115, 0.8247], ["Si", 0.678, 0.1078, 0.7788], ["Dy", 0.3563, 0.5959, 0.9209], ["O", 0.4092, 0.636, 0.167], ["O", 0.6648, 0.2014, 0.6707], ["Dy", 0.7755, 0.3691, 0.6384], ["O", 0.1212, 0.1791, 0.6724], ["O", 0.7195, 0.9849, 0.3872], ["O", 0.3606, 0.2717, 0.0403], ["Si", 0.1156, 0.1246, 0.804], ["Dy", 0.5207, 0.3182, 0.9033], ["Si", 0.9321, 0.6261, 0.9953], ["Dy", 0.5659, 0.0875, 0.5295], ["Dy", 0.3184, 0.9449, 0.2558], ["Dy", 0.8249, 0.9606, 0.0101], ["O", 0.9652, 0.3693, 0.5833], ["O", 0.5015, 0.7071, 0.9652], ["O", 0.7187, 0.7464, 0.4262], ["O", 0.6649, 0.3908, 0.4591], ["Dy", 0.4691, 0.2606, 0.2028], ["O", 0.9303, 0.038, 0.6152], ["O", 0.3555, 0.9857, 0.9017], ["Si", 0.5155, 0.5349, 0.1486], ["O", 0.1572, 0.9016, 0.017], ["N", 0.3513, 0.4776, 0.5373], ["O", 0.1474, 0.1889, 0.1033], ["O", 0.1452, 0.9857, 0.7758], ["Dy", 0.0393, 0.8498, 0.1928], ["O", 0.1588, 0.387, 0.9844], ["O", 0.1808, 0.1516, 0.4513], ["O", 0.7662, 0.3177, 0.248], ["O", 0.789, 0.5661, 0.6733], ["Si", 0.06, 0.1147, 0.1914], ["O", 0.6289, 0.6171, 0.1795], ["O", 0.5543, 0.6184, 0.55], ["Si", 0.416, 0.8352, 0.4616], ["O", 0.223, 0.5724, 0.085], ["O", 0.3129, 0.9333, 0.4551], ["O", 0.3702, 0.5874, 0.7177], ["O", 0.8451, 0.8173, 0.6226], ["O", 0.3491, 0.1317, 0.2805], ["O", 0.7853, 0.1228, 0.8753]]}, "structure_after_r2scan": {"lattice_angstrom": [[11.898, -0.018, 0.059], [-0.018, 11.239, -0.199], [0.059, -0.199, 10.934]], "sites_fractional": [["Dy", 0.657, 0.5431, 0.3713], ["O", 0.3802, 0.7417, 0.5624], ["Si", 0.2744, 0.4497, 0.4107], ["O", 0.26, 0.5501, 0.3136], ["O", 0.49, 0.4707, 0.0064], ["O", 0.4388, 0.7916, 0.3316], ["O", 0.9675, 0.0184, 0.1261], ["O", 0.0624, 0.603, 0.586], ["O", 0.8156, 0.6111, 0.9157], ["Dy", 0.6596, 0.8041, 0.5888], ["O", 0.3918, 0.0303, 0.6858], ["O", 0.6685, 0.7163, 0.7808], ["O", 0.3787, 0.857, 0.0895], ["O", 0.1271, 0.0041, 0.2683], ["Dy", 0.9214, 0.3943, 0.2389], ["Si", 0.4332, 0.6122, 0.5813], ["O", 0.2003, 0.443, 0.695], ["O", 0.846, 0.2732, 0.0572], ["Si", 0.7418, 0.5903, 0.7923], ["Si", 0.8761, 0.2309, 0.9113], ["Si", 0.6634, 0.0351, 0.2875], ["O", 0.7282, 0.9873, 0.7026], ["O", 0.6642, 0.4718, 0.7958], ["O", 0.6284, 0.1557, 0.3857], ["O", 0.9947, 0.2109, 0.2897], ["O", 0.8275, 0.2482, 0.4706], ["O", 0.6138, 0.2667, 0.0589], ["Dy", 0.0756, 0.819, 0.8704], ["O", 0.9905, 0.1553, 0.8941], ["Si", 0.2045, 0.2585, 0.0132], ["O", 0.86, 0.333, 0.8207], ["O", 0.2792, 0.7724, 0.8791], ["N", 0.5516, 0.1111, 0.8218], ["O", 0.1513, 0.4179, 0.4649], ["Si", 0.8677, 0.9433, 0.6872], ["Si", 0.297, 0.8836, 0.9767], ["Si", 0.3358, 0.4406, 0.674], ["O", 0.5038, 0.4329, 0.2503], ["O", 0.4072, 0.3468, 0.7461], ["O", 0.527, 0.922, 0.5201], ["O", 0.2056, 0.1809, 0.8871], ["Si", 0.2692, 0.6329, 0.1993], ["O", 0.6493, 0.8797, 0.9744], ["Dy", 0.9126, 0.6637, 0.4953], ["Si", 0.7276, 0.2258, 0.1265], ["O", 0.7455, 0.831, 0.1866], ["O", 0.3102, 0.3276, 0.3356], ["O", 0.5164, 0.8711, 0.7813], ["N", 0.0571, 0.6136, 0.9027], ["Si", 0.7938, 0.8277, 0.3262], ["Dy", 0.5535, 0.8023, 0.1548], ["O", 0.9405, 0.7776, 0.0276], ["Si", 0.0942, 0.4663, 0.598], ["Si", 0.7137, 0.2721, 0.4007], ["Dy", 0.2333, 0.0462, 0.6049], ["O", 0.5449, 0.9824, 0.2443], ["O", 0.2075, 0.7552, 0.2322], ["Si", 0.2986, 0.195, 0.3941], ["Si", 0.5881, 0.7943, 0.8773], ["O", 0.843, 0.5091, 0.3765], ["Dy", 0.002, 0.1915, 0.5093], ["N", 0.7363, 0.0879, 0.1689], ["O", 0.3768, 0.1903, 0.5135], ["Si", 0.455, 0.003, 0.811], ["Si", 0.0941, 0.5176, 0.0122], ["N", 0.9734, 0.5337, 0.102], ["N", 0.9282, 0.797, 0.3466], ["O", 0.9082, 0.9103, 0.824], ["Si", 0.6869, 0.1083, 0.7809], ["Dy", 0.3621, 0.6091, 0.9264], ["O", 0.4008, 0.6265, 0.1495], ["O", 0.6822, 0.2205, 0.6892], ["Dy", 0.7982, 0.3772, 0.6421], ["O", 0.1113, 0.1844, 0.6769], ["O", 0.737, 0.9558, 0.3832], ["O", 0.3327, 0.2875, 0.0487], ["Si", 0.1014, 0.126, 0.809], ["Dy", 0.553, 0.3339, 0.8676], ["Si", 0.9344, 0.632, 0.9886], ["Dy", 0.527, 0.1205, 0.5798], ["Dy", 0.3035, 0.9339, 0.2571], ["Dy", 0.8177, 0.9436, 0.0297], ["O", 0.9861, 0.3779, 0.6022], ["O", 0.5137, 0.7057, 0.9548], ["O", 0.7205, 0.7288, 0.4096], ["O", 0.6508, 0.376, 0.4783], ["Dy", 0.4521, 0.256, 0.1795], ["O", 0.9334, 0.0428, 0.6145], ["O", 0.3624, 0.9958, 0.9179], ["Si", 0.5082, 0.5279, 0.1431], ["O", 0.1694, 0.9061, 0.0254], ["N", 0.3645, 0.4858, 0.5254], ["O", 0.14, 0.1851, 0.1173], ["O", 0.1335, 0.9862, 0.7741], ["Dy", 0.04, 0.8393, 0.1974], ["O", 0.1314, 0.3793, 0.9905], ["O", 0.1788, 0.1546, 0.4451], ["O", 0.7385, 0.3166, 0.2566], ["O", 0.8068, 0.5777, 0.661], ["Si", 0.0544, 0.1071, 0.2008], ["O", 0.6141, 0.6105, 0.182], ["O", 0.564, 0.6234, 0.5452], ["Si", 0.4183, 0.8456, 0.468], ["O", 0.2159, 0.5715, 0.073], ["O", 0.3078, 0.9294, 0.4598], ["O", 0.3971, 0.5735, 0.7252], ["O", 0.844, 0.8202, 0.6093], ["O", 0.3529, 0.1221, 0.278], ["O", 0.7766, 0.1251, 0.8938]]}, "run_times": ["r²SCAN and HSE06 on the channel's crystal in our DFT code (4 atoms): 11 s on 16 vCPUs (Intel Xeon).", "melt, quench and vibrations of the glass with PET-MAD, 6 runs (109 atoms): 2,090 to 2,168 s each on 4 vCPUs (AMD EPYC).", "r²SCAN relaxation of the glass in our DFT code, 6 runs (109 atoms): 207 to 809 s each on 16 vCPUs (AMD EPYC, Intel Xeon).", "levels of the glass in our DFT code, once with HSE06 and twice with dielectric-dependent PBE0, 6 runs (109 atoms): 209 to 1,021 s each on 16 vCPUs (AMD EPYC, Intel Xeon).", "melt and quench of the insulator on the channel with PET-MAD, 10 runs (293 atoms): 909 to 2,349 s each on 16 vCPUs (AMD EPYC, Intel Xeon).", "r²SCAN relaxation of the stack in our DFT code, 10 runs (383 atoms): 430 to 835 s each on 16 vCPUs (AMD EPYC, Intel Xeon)."]}